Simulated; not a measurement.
{"material": "amorphous Hf₇₇Ti₁₂Si₁₁ oxide", "family": "optical oxide films and glasses", "design": {"base": "Hf", "second": "Ti", "second_percent": 12, "third": "Si", "third_percent": 11, "fourth": null, "fourth_percent": 0}, "nominal_atomic_percent": {"Hf": 25.67, "O": 66.67, "Si": 3.67, "Ti": 4.0}, "method": "One cell of this glass, which learned potentials quenched from the melt and DFT then relaxed. One cell's values scatter about the glass's. Springs kept the hot anions from pairing. So fast a quench leaves more disorder than a real glass has, and the composition may really crystallise or unmix. VASP then calculated the cells in r²SCAN+rVV10 at one k-point, without spin. A cell counts as relaxed if no force is over 0.15 eV/Å. A learned potential proposes how the ions follow a strain or a field, and directions in which it slides are pinned. That can leave one cell's modulus a fifth too high. The moduli are Voigt's averages, an upper bound. Neighbours are counted within 1.32 times the cation's usual distance to its three nearest anions, and their means are over the cations. The mean bond length averages each kind of bond's median. The formation energy is from the elements' crystals and molecules, whose runs had their own cutoff and k-meshes, with no correction. The electrons' responses are plain r²SCAN's. The spectrum is of independent electrons on a finer mesh, with the empty bands raised by HSE06's shift. Tauc's line is fitted where α is 30,000 to 200,000 per cm, and no gap is given where it ends well below the cells' lowest transitions. The index is at 633 nm, from ε∞ in a finite field, with that spectrum's dispersion.", "check_against_measurements": {"summary": "Against measurements on dense films and bulk glasses of oxides and oxynitrides, this method's mean error, and its root-mean-square error in a change, were: density 1% low and 5% (45 cases); Young's modulus 18% low and 21% (29 cases); index 1% high and 3% (34 cases); dielectric constant κ 3% low and 37% (76 cases); Tauc gap 13% low and 23% (31 cases, and 1 with no value). Over amorphous materials of all sorts, they were 1% high and 2% for 50 bond lengths, and 1% high and 13% for 53 coordination numbers. No formation energy or thermal conductivity was compared.", "properties": {"density": {"bar": "met", "least_change_taken_as_resolved": "12%"}, "Young's modulus": {"bar": "missed, with an error in a change of 21% (23% among films), against a bar of 11% and 64% for predicting no change", "least_change_taken_as_resolved": "26%"}, "refractive index": {"bar": "missed, with an error in a change of 4.1% among films, against a bar of 3.5% and 19% for predicting no change", "least_change_taken_as_resolved": "7%"}, "dielectric constant κ": {"bar": "missed, with an error in a change of 37% (45% among films), against a bar of 15% and 90% for predicting no change", "least_change_taken_as_resolved": "57%"}, "Tauc gap": {"bar": "missed, with an error in a change of 23%, against a bar of 9% and 39% for predicting no change", "least_change_taken_as_resolved": "26%"}, "mean bond length": {"bar": "missed, with an error in a change of 2.7% among films, against a bar of 2% and 22% for predicting no change", "least_change_taken_as_resolved": "4%"}, "mean coordination number": {"bar": "missed, with an error in a change of 13% (15% among films), against a bar of 10% and 69% for predicting no change", "least_change_taken_as_resolved": "17%"}}}, "atoms_in_the_cell": {"Hf": 26, "O": 68, "Si": 4, "Ti": 4}, "density_g_per_cm3": 8.183, "youngs_modulus_gpa": 178.053, "mean_coordination": 6.265, "mean_bond_length_angstrom": 2.057, "formation_energy_ev_per_atom": -3.6, "static_dielectric_constant": 18.602, "refractive_index": 2.07, "tauc_gap_ev": 4.386, "bulk_modulus_gpa": 153.864, "shear_modulus_gpa": 68.108, "electronic_dielectric_constant": 4.158, "hse06_gap_between_levels_at_gamma_ev": 4.517, "failures": [], "structure_from_the_learned_potential": {"cubic_cell_side_angstrom": 10.723, "positions_angstrom": {"Hf": [[5.943, 5.907, 3.23], [3.796, 6.094, 0.37], [10.595, 2.5, 3.092], [1.414, 10.71, 4.121], [6.481, 9.112, 5.45], [3.271, 3.282, 9.242], [3.952, 8.688, 3.256], [8.796, 4.33, 8.233], [4.327, 8.995, 10.026], [4.203, 0.663, 7.618], [8.395, 1.734, 6.275], [4.744, 3.029, 1.552], [1.639, 5.594, 7.386], [9.395, 10.421, 1.626], [5.477, 3.687, 6.718], [6.863, 7.133, 8.35], [0.915, 1.824, 6.852], [7.644, 10.225, 9.315], [4.359, 6.566, 6.212], [1.072, 7.213, 4.576], [0.395, 4.687, 10.297], [2.063, 8.881, 7.008], [4.9, 1.147, 4.297], [9.52, 9.425, 6.36], [0.99, 7.668, 1.146], [2.866, 3.732, 4.998]], "O": [[3.228, 9.72, 8.471], [5.739, 1.346, 2.385], [5.103, 7.193, 9.745], [9.856, 2.749, 7.434], [10.109, 6.129, 4.81], [4.545, 4.338, 10.532], [7.657, 5.199, 4.485], [7.978, 10.46, 5.531], [3.348, 4.638, 2.051], [5.666, 9.873, 3.718], [8.533, 3.14, 2.414], [1.557, 1.303, 2.321], [9.108, 2.973, 4.647], [10.189, 0.451, 3.359], [1.216, 2.87, 9.889], [7.795, 9.67, 2.522], [3.613, 4.492, 7.212], [1.113, 6.279, 2.803], [5.592, 10.388, 9.155], [6.58, 2.949, 0.468], [2.276, 5.094, 9.263], [6.706, 2.476, 4.879], [2.257, 0.025, 6.174], [4.494, 6.895, 2.162], [4.106, 2.23, 5.913], [4.888, 9.492, 1.241], [8.109, 8.792, 7.792], [0.373, 9.117, 5.05], [3.062, 7.154, 7.636], [0.325, 9.795, 7.943], [0.706, 7.344, 6.724], [7.614, 0.533, 0.532], [3.379, 10.639, 3.673], [7.51, 8.234, 10.219], [7.265, 6.425, 1.835], [3.361, 2.066, 0.313], [1.377, 3.984, 3.653], [5.442, 7.456, 4.504], [4.799, 4.862, 4.965], [2.513, 1.693, 8.123], [10.089, 1.604, 1.053], [5.612, 8.122, 6.988], [10.136, 0.609, 6.159], [0.616, 8.148, 9.909], [7.754, 5.73, 9.574], [5.84, 5.636, 7.351], [10.159, 8.661, 1.753], [6.248, 3.974, 2.881], [1.311, 10.659, 10.428], [1.24, 1.897, 4.811], [8.398, 6.003, 6.984], [9.193, 3.627, 10.135], [1.373, 3.743, 6.495], [4.978, 2.434, 8.328], [10.593, 5.239, 8.415], [3.073, 8.255, 5.201], [3.854, 2.642, 3.448], [9.568, 10.135, 10.135], [0.594, 3.791, 1.5], [7.387, 3.347, 7.211], [2.417, 5.815, 5.331], [1.784, 5.749, 0.704], [2.907, 8.003, 0.318], [8.211, 7.863, 5.241], [5.335, 0.011, 6.087], [9.989, 6.249, 0.518], [1.915, 8.659, 2.892], [7.976, 0.85, 8.031]], "Si": [[7.654, 3.502, 3.85], [1.688, 4.825, 2.253], [0.295, 9.666, 9.583], [8.637, 6.269, 5.386]], "Ti": [[6.349, 10.435, 1.853], [8.245, 2.553, 0.618], [8.233, 6.748, 0.36], [1.439, 1.566, 0.539]]}}, "structure_relaxed_by_dft": {"cubic_cell_side_angstrom": 10.697, "positions_angstrom": {"Hf": [[5.846, 5.875, 3.218], [3.766, 6.075, 0.314], [10.575, 2.526, 3.089], [1.407, 0.004, 4.125], [6.47, 9.087, 5.43], [3.271, 3.295, 9.199], [3.941, 8.675, 3.226], [8.776, 4.305, 8.202], [4.31, 8.977, 9.994], [4.188, 0.664, 7.593], [8.385, 1.718, 6.222], [4.726, 3.004, 1.542], [1.63, 5.588, 7.384], [9.374, 10.415, 1.643], [5.467, 3.672, 6.704], [6.848, 7.105, 8.317], [0.913, 1.805, 6.855], [7.633, 10.187, 9.301], [4.339, 6.549, 6.203], [1.074, 7.202, 4.577], [0.379, 4.696, 10.286], [2.054, 8.867, 6.99], [4.891, 1.135, 4.286], [9.5, 9.417, 6.355], [0.993, 7.666, 1.15], [2.85, 3.701, 4.99]], "O": [[3.218, 9.704, 8.445], [5.726, 1.337, 2.379], [5.087, 7.175, 9.705], [9.836, 2.74, 7.396], [10.09, 6.103, 4.789], [4.543, 4.317, 10.502], [7.616, 5.192, 4.457], [7.968, 10.442, 5.489], [3.346, 4.622, 2.033], [5.647, 9.844, 3.708], [8.508, 3.117, 2.394], [1.558, 1.324, 2.321], [9.091, 2.998, 4.628], [10.168, 0.486, 3.358], [1.24, 2.892, 9.904], [7.778, 9.643, 2.532], [3.615, 4.488, 7.234], [1.136, 6.29, 2.806], [5.586, 10.371, 9.14], [6.569, 2.926, 0.449], [2.288, 5.124, 9.27], [6.692, 2.458, 4.844], [2.269, 0.035, 6.163], [4.441, 6.887, 2.135], [4.087, 2.212, 5.912], [4.855, 9.476, 1.242], [8.077, 8.758, 7.763], [0.384, 9.101, 5.057], [3.048, 7.145, 7.63], [0.323, 9.808, 7.934], [0.689, 7.332, 6.721], [7.593, 0.531, 0.536], [3.366, 10.62, 3.673], [7.483, 8.202, 10.189], [7.194, 6.381, 1.821], [3.373, 2.028, 0.305], [1.371, 3.991, 3.653], [5.411, 7.435, 4.487], [4.771, 4.839, 4.952], [2.503, 1.679, 8.139], [10.087, 1.608, 1.029], [5.596, 8.095, 6.971], [10.141, 0.609, 6.092], [0.597, 8.097, 9.868], [7.725, 5.696, 9.54], [5.837, 5.61, 7.319], [10.168, 8.68, 1.777], [6.219, 3.952, 2.857], [1.327, 10.592, 10.428], [1.264, 1.921, 4.813], [8.376, 5.965, 6.953], [9.187, 3.622, 10.105], [1.401, 3.72, 6.535], [4.975, 2.425, 8.312], [10.566, 5.219, 8.395], [3.056, 8.228, 5.194], [3.845, 2.635, 3.44], [9.544, 10.094, 10.14], [0.544, 3.83, 1.52], [7.365, 3.293, 7.199], [2.407, 5.791, 5.342], [1.768, 5.744, 0.717], [2.884, 7.99, 0.285], [8.191, 7.844, 5.222], [5.353, 0.018, 6.082], [9.944, 6.247, 0.546], [1.912, 8.666, 2.887], [8.06, 0.786, 7.985]], "Si": [[7.623, 3.508, 3.821], [1.683, 4.829, 2.251], [0.29, 9.629, 9.57], [8.611, 6.248, 5.355]], "Ti": [[6.335, 10.405, 1.845], [8.237, 2.54, 0.598], [8.184, 6.703, 0.362], [1.46, 1.541, 0.534]]}}, "run_times": ["melt and quench on the learned potential PET-MAD-S 1.6 (with VASP's single points, to correct its pressure), 6 runs (99 to 102 atoms): 4,108 to 5,275 s each on 4 vCPUs (Intel Xeon).", "r²SCAN+rVV10 relaxation in VASP, 6 runs (99 to 102 atoms): 581 to 3,264 s each on 16 vCPUs (AMD EPYC, Intel Xeon).", "r²SCAN response to a field in VASP, 4 runs (99 to 102 atoms): 1,705 to 1,953 s each on 16 vCPUs (AMD EPYC).", "r²SCAN+rVV10 force constants in VASP, 4 runs (99 to 102 atoms): 926 to 1,167 s each on 16 vCPUs (AMD EPYC).", "r²SCAN+rVV10 elastic constants in VASP, 6 runs (99 to 102 atoms): 1,245 to 1,658 s each on 16 vCPUs (AMD EPYC, Intel Xeon).", "HSE06 levels in VASP, 4 runs (99 to 102 atoms): 288 to 375 s each on 16 vCPUs (AMD EPYC).", "r²SCAN optical spectrum in VASP, 4 runs (99 to 102 atoms): 569 to 1,053 s each on 16 vCPUs (AMD EPYC, Intel Xeon)."]}